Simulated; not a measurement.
{"formula": "ThOs2", "space_group": "Fd-3m", "property": "Bader charges", "method": {"name": "r²SCAN, with Bader's analysis of the density", "program": "our DFT code", "known_error": "In our tests on over 100 crystals, our DFT code's and VASP's mean charges of an element differed by 0.01 e in the median, and by about 0.3 e at most, in perchlorates, where our DFT code's match a calculation with all the electrons."}, "notes": ["A Bader charge is not an oxidation state: in a salt it's usually smaller, and in an alloy it also counts how the atoms share the space.", "Our own script averages the atoms' charges, and gives any maximum of the density on a bond between two like atoms of a non-metal or metalloid to those atoms.", "Electrons between the atoms, as in an electride, count as an atom's unless the density has a maximum there.", "The values leave out spin–orbit coupling.", "The remaining notes are on the crystal's structure and ground state.", "A real form can lie above another if it is made at high pressure or temperature. DFT can also misrank two forms, as r²SCAN puts rutile above anatase, and hcp Co above bcc."], "caution": "The crystal's structure or ground state is in some doubt; see the notes after the results.", "values": {"mean_charges_e": {"Th": 1.63, "Os": -0.82}, "mean_basin_volumes_Å3": {"Th": 19.4, "Os": 18.8}}, "structure": {"origin_choice": 2, "cell": {"a": 7.693}, "sites": [["Th", "8a", 0.125, 0.125, 0.125], ["Os", "16d", 0.5, 0.5, 0.5]], "relaxed_in": "r²SCAN", "starting_structure": "a measured one from the Crystallography Open Database"}, "ground_state": {"method": "r²SCAN", "program": "our DFT code", "energy_above_hull_meV_per_atom": 9, "magnetic_order": "none"}, "notes_on_the_results": {"notes": ["The remaining notes are on the crystal's structure and ground state.", "The crystal lies 9 meV per atom above another structure of this formula, one built by analogy with a form of ThRe₂, in space group P6_3/mmc."]}, "run_times": {"this_property": ["Our DFT code, r²SCAN single point with Bader charges (6 atoms, 9×9×9 k-mesh): 12 s on 4 vCPUs (AMD EPYC)."]}}